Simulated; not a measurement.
{"property": "adsorption energy", "adsorbate": "XeF2", "adsorbate_name": "xenon difluoride", "adsorbate_formula": "F2Xe", "surface": "TiN(111), with a full layer of NH in the places of the next N", "series": ["Adsorption of fluorinating gases on TiN(111), with a full layer of NH in the places of the next N, changing the gas", "Adsorption of XeF2 on NHx-ended nitrides, changing the nitride", "Adsorption of XeF2 on TiN(111), changing how the surface is ended"], "definition": "The energy of the slab with one adsorbate, less those of the relaxed clean slab and the free adsorbate, so that a negative one means binding. It has no zero-point, thermal or spin–orbit term.", "method": "Plane-wave PAW DFT, with a dipole correction and Gaussian smearing of 0.2 eV, extrapolated to none. r²SCAN+rVV10 relaxed the slabs at a cutoff of 570 eV with a shifted 2×2 mesh, and their energies are single points with a shifted 3×3 mesh. rev-vdW-DF2 and vdW-DF2 each relaxed the lowest structure and its references again, with no search of its own (so a looser form may be lower in it) and with the slab scaled to its own lattice, at 510 eV (570 for vdW-DF2). The free adsorbate is in a box, at Γ with 0.01 eV of smearing. The DFT code's cutoffs are the middle of a smooth edge, and its single points have its search for lower electronic states. The slab's runs have no spin.", "slab": "The slab was cut from the bulk crystal, with 7 atomic layers, of which 4 are Ti. The lowest 3 are held at the bulk's places. A held layer of O covers its back. Its cell has 48 Ti, 48 N, 12 H and 12 O, and one adsorbate on one side, which is 1.08 per nm².", "search": "The learned potential PET-MAD with D3 and another learned potential proposed poses from 208 starts and 24 further moves. DFT took a few steps in 13 trials, and went on to relax 4. The search was for the whole molecule, and didn't look for its reactions, whose products may lie much lower. Starts were put in contact, so a barrier may lie between the gas and a structure here.", "known_errors": "This sort of face wasn't checked against measurements. On others r²SCAN+rVV10 mostly bound small adsorbates too strongly, with mean errors of 23% for atoms, radicals and CO on bare metals, 31% for other molecules there and 41% on bare conducting compounds. Against the RPA on its own structures, on Cu, Ru, Mo and TiN, r²SCAN+rVV10 bound molecules more strongly by 0.42 eV on average (44%, in 38 cases), and atoms and radicals by 0.45 eV (12%, in 17). rev-vdW-DF2 did so by 21% and 13%. In 70 random cases, two searches that were at least as thorough as this one differed by over 0.05 eV in five (by up to 1.2 eV, or about 50%), and in a sixth only one of them found a minimum with the molecule whole. So a lower structure is missed in a few per cent or more. In 25 cases, 1.3 to 2 times the area moved the energy by 0.02 eV on average (1%), and 0.19 at most. On ten metallic faces two more held layers moved CO's and O's energies by 0.06 eV on average (2%), and by 0.13 at most.", "notes": ["The full, ordered layer is an idealised ending."], "outcome": "No start stayed whole when DFT relaxed it, even one that began with no bond to the surface, so there is no value for the whole adsorbate. The rest is for the lowest product of those starts or of the same at other sites, which needn't be the lowest that there is.", "energy_of_that_product_eV": {"r²SCAN+rVV10": -6.02, "rev-vdW-DF2": -5.24, "vdW-DF2": -6.31}, "agreement": "The 3 functionals agree on the sign. They span 1.07 eV, or 18% of r²SCAN+rVV10's value.", "in_r²SCAN+rVV10": {"geometry": {"about": "A bond here is a distance within 0.4 Å of the sum of two covalent radii, or 0.3 Å with H.", "binding": "It is split into Xe (with no bond to the surface) and 2 × F (bonded to the surface's Ti). Within the adsorbate 2 Xe–F bonds opened. Within the slab 3 Ti–N bonds opened.", "bonds_to_the_surface": {"adsorbate F (which had bonds to 1 Xe) to surface Ti (which had 6 N among its neighbours)": {"ang": [1.84, 1.85], "bond_index_ICOBI": [0.72, 0.69]}}, "height_of_its_lowest_F_over_the_outermost_N_ang": 2.27, "largest_move_in_the_slab_but_for_H_ang": {"Ti": 2.07}, "shortest_distance_to_its_periodic_images_ang": 7.24}, "rVV10's_term_within_the_whole_eV": -0.1, "bader_charges_e": {"net_on_the_adsorbate's_atoms": -1.39, "at_its_closest_bonds_before_and_after": {"adsorbate F (which had bonds to 1 Xe)": [-0.6, -0.7], "surface Ti (which had 6 N among its neighbours)": [2.0, 2.28]}}, "dipole_of_the_free_adsorbate_debye": 0.0, "work_function_clean_and_covered_eV": [2.49, 3.95], "d_band_centre_of_the_clean_site_from_the_fermi_level_eV": {"Ti": 1.08}, "other_relaxed_structures": [{"binding": "It is split into Xe (with no bond to the surface) and 2 × HF (with H from the slab, with no bond to the surface). Within the adsorbate 2 Xe–F bonds opened. Within the slab 2 N–H bonds opened.", "energy_from_the_same_zero_eV": -4.74}], "structure": {"about": "In Å, from the slab's nearest atom, with z along the outward normal.", "cell_ang": [[10.347, 0.0, 0.0], [-5.174, 8.961, 0.0], [0.0, 0.0, 31.0]], "adsorbate": ["Xe 3.42 -0.09 2.66", "F 0.32 1.29 1.29", "F 0.11 -1.21 1.39"], "nearest_atoms_of_the_slab": ["Ti 0.00 0.00 0.00", "H -1.32 -2.08 -0.06", "H -1.33 2.05 -0.05", "H 1.47 2.83 0.00", "N -1.08 -1.53 -0.89", "N -1.10 1.48 -0.87", "H 1.50 -2.94 0.01", "H 2.36 -0.03 -0.04", "N 1.71 -0.04 -0.83", "N 1.55 2.95 -1.00", "H 4.12 -1.61 -0.01", "H 4.12 1.52 -0.01", "N 1.55 -3.02 -1.00", "H -0.96 4.44 0.00", "H -0.96 -4.53 0.00", "Ti -0.16 2.88 -2.08", "Ti -0.16 -2.93 -2.07", "N 0.70 1.49 -3.33", "N -1.96 -0.04 -3.33", "N 0.71 -1.56 -3.33"]}}, "as_the_other_functionals_relaxed_it": {"rev-vdW-DF2": {"lattice_longer_by_percent": 0.1, "bond_from_its_F_to_Ti_ang": 1.85}, "vdW-DF2": {"lattice_longer_by_percent": 2.5, "bond_from_its_F_to_Ti_ang": 1.88}}, "orbital_levels_from_the_vacuum_eV": {"about": "An empty level within 1.2 eV of the vacuum is left out.", "r²SCAN+rVV10": {"free_adsorbate": {"highest_filled": -8.55, "lowest_empty": -3.85}}}, "runs_below": "They are those on the slab with its adsorbate, and any that ran out of memory. The references' had like inputs, and are left out with their warnings. The first steps were stopped after six on purpose, which the DFT code can call a failure.", "run_times": ["relaxations with a learned potential, and not DFT (123 atoms): 29 s on one shared H100.", "search for poses with the learned potential PET-MAD-S 1.6.0 and D3 (123 atoms): 905 s on 16 vCPUs (AMD EPYC).", "r²SCAN+rVV10 first steps from several poses in the DFT code, 4 runs (123 atoms): 221 to 1,084 s each on 8 vCPUs (AMD EPYC).", "r²SCAN+rVV10 relaxation, 4 runs (123 atoms): 364 to 1,567 s each on 8 vCPUs (AMD EPYC).", "run in the DFT code that needed more memory, 2 runs: 398 to 434 s each on 8 vCPUs (AMD EPYC).", "r²SCAN+rVV10 single point (123 atoms): 362 s on 16 vCPUs (AMD EPYC).", "r²SCAN+rVV10 single point (123 atoms): 369 s on 8 vCPUs (AMD EPYC).", "rev-vdW-DF2 relaxation (123 atoms): 249 s on 8 vCPUs (AMD EPYC).", "rev-vdW-DF2 single point (123 atoms): 107 s on 8 vCPUs (AMD EPYC).", "vdW-DF2 relaxation (123 atoms): 320 s on 8 vCPUs (AMD EPYC).", "vdW-DF2 single point (123 atoms): 106 s on 16 vCPUs (AMD EPYC)."]}